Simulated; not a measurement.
{"material": "amorphous SiO₂/largely crystalline HfO₂ with an oxide layer of 75% Be and 25% Sr", "family": "dipole layers between amorphous silica and largely crystalline hafnia", "design": {"dopant": "Be", "codopant": "Sr", "share": 25}, "added_cations_1e14_per_cm2": {"Be": 5.44, "Sr": 1.81}, "method": "Learned potentials made this structure. NEP89 quenched the two films, and PET-MAD relaxed them, and then, with every mass set to 25 u, melted the middle of the stack at 5000 K, held it at 3200 K for 4.5 ps, cooled it to 1400 K in 9 ps and then to 100 K, and relaxed it. r²SCAN at 500 eV (PAW, Γ point, dipole correction) then relaxed it for up to 12 steps, towards 0.12 eV/Å. Atoms tagged 0 stayed where the potentials put them, and those tagged 2 moved as one body. The undoped stacks' and crystalline oxides' values were calculated beforehand in the DFT code, with the same PAW files. A threshold shift is the vacuum step of a blank, which is the same stack with a layer of HfO₂, less this stack's.", "check_against_measurements": "This method missed its check: for six elements, differences between mean shifts were 0.32 V off, where 0.25 was allowed and predicting no change gives 0.44. That supports a large change's direction, and not its size. The other quantities are unchecked. No measured shift was compared for Be. Measured with Sr alone, in other stacks: the most negative of five caps of unknown dose (Kirsch et al., Applied Physics Letters, 2008), whose shifts were 0.25 to 0.6 V in size (Sivasubramani et al., VLSI Symposium 2007).", "limits": "There is no silicon channel, gate metal or fixed charge, and the layer was put at the interface by hand. The potentials have no explicit long-range electrostatics. PET-MAD's energies favour large dipoles more than r²SCAN's do, so it probably exaggerates differences between layers. The slab's free faces can set its gap. The melt's height is fixed by an assumed volume for each oxide, which the added thickness mostly repeats.", "note": "This is one small glass. Its step scatters from glass to glass by 0.6 to 1.2 V, depending on the layer, so only the mean of many is a prediction. A state's shares are as the DFT code divides it among the atoms, and another division would give other shares.", "zero_of_the_shifts": "The blank only adds HfO₂ to HfO₂, which should shift nothing, yet its vacuum step lies 0.26 ± 0.05 V from that of the stack with no layer, for an unknown cause. So the zero of these shifts is unsure by about that much, and those from the blank were mostly more negative than the measured ones.", "threshold_shift_of_all_cells_V": {"mean": -0.321, "standard_error": 0.072, "cells": 128, "mean_from_the_stack_with_no_layer": -0.056}, "r2SCAN": {"vacuum_step_hafnia_less_silica_eV": -1.051, "slab_gap_eV": 4.486, "highest_filled_state_shares": {"O": 0.95, "Si": 0.0, "Hf": 0.04, "Be": 0.01, "Sr": 0.0}, "lowest_empty_state_shares": {"O": 0.41, "Si": 0.0, "Hf": 0.58, "Be": 0.01, "Sr": 0.0}, "threshold_shift_V": -0.625, "largest_force_left_eV_per_angstrom": 0.091, "dopants": {"Be": {"effective_coordination_number": 3.26, "oxygen_bond_angstrom": 1.581, "share_of_its_oxygens_on_Si": 0.42, "share_of_its_oxygens_on_Hf": 0.74}, "Sr": {"effective_coordination_number": 5.49, "oxygen_bond_angstrom": 2.495, "share_of_its_oxygens_on_Si": 0.67, "share_of_its_oxygens_on_Hf": 0.42}}, "Si_O_Si_bridges": 43, "oxygens_on_one_Si": 10, "O_O_bonds": 0}, "structure_from_the_learned_potentials": {"cell_angstrom": [10.5, 10.5, 28.0], "elements": "O O O O Si O O Si Si Si O O Si O O O O Si Si O O O O O Si Si O Si O O O O O Si Si Si O Si Si Si Si O O O O O O Si O O O O O O O O O O Si Si Si O O Si O O Si O O O Si O O O Hf O O Hf O O O Hf O O Hf O Hf Hf O O O O Hf Hf Hf O O O Hf Hf O O O O O O O Hf Hf Hf Hf O O Hf Hf O O O O Hf O O Hf Hf O Hf O Hf O O O Hf O O O O O O Hf O O O O O Be Be Be O O Be O O O O O O Be Sr Be Sr", "tags": "0100101111100111011011101001101010000000011100100110101000010000011011102121121212222122211211122112222222111111122211111211211212121212222212111111111111111111", "positions_angstrom": [[6.782, 2.084, 7.49], [9.439, 8.287, 10.608], [2.41, 1.189, 8.288], [6.141, 0.869, 5.251], [0.414, 5.88, 12.558], [6.708, 7.78, 6.519], [5.758, 7.195, 12.814], [10.41, 2.008, 10.898], [10.234, 5.014, 9.805], [6.45, 8.189, 11.779], [10.377, 4.493, 13.173], [4.824, 8.987, 5.372], [7.979, 6.825, 6.937], [5.537, 1.468, 12.332], [4.279, 5.781, 10.4], [0.71, 5.731, 10.937], [10.348, 5.186, 8.173], [2.376, 0.483, 9.742], [8.43, 7.255, 9.831], [9.706, 1.882, 7.893], [1.311, 1.28, 10.656], [9.991, 2.051, 12.468], [8.787, 5.699, 10.122], [5.014, 4.557, 7.688], [5.212, 0.508, 11.062], [10.426, 5.354, 6.557], [1.465, 5.712, 6.105], [10.278, 3.024, 13.782], [2.069, 9.425, 9.367], [2.702, 5.34, 8.383], [10.276, 3.446, 10.196], [10.083, 3.88, 6.001], [2.786, 3.834, 12.164], [9.359, 0.531, 8.727], [7.016, 2.098, 5.878], [4.957, 0.007, 5.979], [5.346, 5.989, 5.429], [6.513, 0.741, 8.348], [1.21, 9.049, 8.011], [5.143, 7.518, 6.039], [9.977, 2.309, 6.347], [7.806, 8.776, 12.56], [1.776, 10.103, 14.888], [8.96, 2.874, 14.681], [9.336, 6.486, 6.062], [7.905, 10.429, 8.366], [3.69, 0.546, 10.633], [2.366, 6.455, 7.256], [0.948, 1.643, 6.012], [6.936, 7.506, 10.4], [6.137, 1.051, 9.869], [7.331, 5.355, 7.126], [9.662, 6.903, 12.769], [8.602, 1.874, 5.538], [4.167, 3.507, 9.929], [1.222, 7.476, 7.801], [6.362, 3.542, 5.478], [3.753, 7.246, 6.902], [2.174, 0.802, 6.692], [4.089, 4.363, 11.374], [5.979, 4.816, 6.407], [10.334, 9.829, 8.286], [5.356, 10.391, 7.577], [4.13, 4.898, 9.004], [1.809, 9.721, 6.664], [1.555, 6.401, 13.571], [5.291, 1.348, 13.95], [3.577, 0.885, 5.871], [9.311, 0.972, 10.282], [5.252, 4.48, 12.498], [9.397, 8.393, 12.243], [8.545, 7.534, 8.257], [7.652, 5.619, 20.923], [6.056, 4.284, 18.993], [2.4, 6.738, 21.219], [9.742, 0.153, 15.252], [6.854, 7.501, 16.969], [9.402, 1.487, 21.221], [1.119, 10.404, 17.378], [7.65, 8.145, 20.731], [7.0, 4.111, 16.543], [4.15, 4.154, 22.319], [4.142, 2.898, 20.736], [5.9, 8.111, 22.682], [2.4, 1.489, 21.221], [4.342, 5.04, 17.087], [5.902, 6.737, 21.214], [4.149, 9.404, 22.317], [2.403, 5.304, 22.749], [9.248, 4.368, 18.312], [7.98, 1.827, 16.896], [0.647, 8.145, 20.733], [7.496, 8.452, 18.642], [2.238, 1.343, 15.846], [4.05, 3.448, 18.722], [5.903, 5.303, 22.743], [0.648, 2.895, 20.738], [5.728, 9.503, 18.919], [4.288, 0.348, 18.375], [5.901, 1.487, 21.219], [9.401, 2.86, 22.691], [2.398, 8.111, 22.689], [5.9, 0.051, 22.746], [2.401, 0.053, 22.747], [4.15, 0.372, 20.927], [7.65, 2.895, 20.735], [0.77, 2.284, 16.956], [6.055, 5.754, 17.647], [7.675, 2.967, 18.538], [0.588, 3.462, 18.523], [2.031, 6.012, 15.454], [6.065, 5.474, 14.758], [3.726, 10.485, 16.484], [0.65, 9.4, 22.318], [7.651, 9.399, 22.316], [9.401, 0.05, 22.747], [1.293, 2.582, 14.284], [0.762, 7.499, 16.46], [3.957, 2.514, 16.883], [9.741, 0.662, 17.183], [9.016, 7.0, 18.904], [7.651, 0.37, 20.929], [2.24, 8.919, 16.726], [4.834, 3.782, 15.45], [9.4, 8.108, 22.685], [9.823, 6.198, 17.227], [8.728, 5.915, 15.692], [7.652, 4.153, 22.316], [5.751, 1.733, 18.99], [9.4, 5.302, 22.745], [3.346, 7.418, 15.782], [0.651, 4.152, 22.322], [2.836, 1.595, 19.071], [5.899, 2.862, 22.687], [5.645, 7.01, 19.156], [0.651, 0.368, 20.928], [0.653, 5.617, 20.929], [2.399, 2.862, 22.693], [9.402, 6.736, 21.216], [4.142, 8.147, 20.733], [8.748, 9.724, 18.01], [4.15, 5.621, 20.928], [9.458, 1.876, 19.043], [3.114, 4.434, 14.737], [7.472, 5.194, 15.389], [7.702, 2.726, 15.652], [0.313, 9.985, 14.358], [5.553, 9.48, 11.461], [3.823, 2.028, 14.316], [4.625, 8.335, 19.203], [6.296, 2.449, 14.702], [2.333, 4.298, 19.035], [5.825, 10.428, 14.374], [10.25, 9.518, 12.972], [3.346, 8.864, 18.423], [0.913, 4.984, 16.911], [5.737, 5.706, 13.214], [5.495, 8.242, 15.059], [2.643, 3.339, 13.6], [8.184, 0.59, 13.478]]}, "structure_after_r2SCAN": {"cell_angstrom": [10.5, 10.5, 28.0], "elements": "O O O O Si O O Si Si Si O O Si O O O O Si Si O O O O O Si Si O Si O O O O O Si Si Si O Si Si Si Si O O O O O O Si O O O O O O O O O O Si Si Si O O Si O O Si O O O Si O O O Hf O O Hf O O O Hf O O Hf O Hf Hf O O O O Hf Hf Hf O O O Hf Hf O O O O O O O Hf Hf Hf Hf O O Hf Hf O O O O Hf O O Hf Hf O Hf O Hf O O O Hf O O O O O O Hf O O O O O Be Be Be O O Be O O O O O O Be Sr Be Sr", "tags": "0100101111100111011011101001101010000000011100100110101000010000011011102121121212222122211211122112222222111111122211111211211212121212222212111111111111111111", "positions_angstrom": [[6.782, 2.084, 7.49], [9.46, 8.352, 10.559], [2.41, 1.189, 8.288], [6.141, 0.869, 5.251], [0.484, 5.972, 12.469], [6.708, 7.78, 6.519], [5.754, 7.294, 12.747], [10.422, 2.036, 10.865], [10.243, 5.042, 9.795], [6.493, 8.278, 11.74], [10.433, 4.586, 13.06], [4.824, 8.987, 5.372], [7.979, 6.825, 6.937], [5.547, 1.594, 12.255], [4.313, 5.825, 10.36], [0.757, 5.804, 10.849], [10.348, 5.186, 8.173], [2.379, 0.478, 9.738], [8.455, 7.288, 9.83], [9.706, 1.882, 7.893], [1.314, 1.293, 10.63], [10.038, 2.114, 12.434], [8.802, 5.733, 10.14], [5.014, 4.557, 7.688], [5.218, 0.586, 11.036], [10.426, 5.354, 6.557], [1.465, 5.712, 6.105], [10.336, 3.135, 13.703], [2.077, 9.421, 9.361], [2.702, 5.34, 8.383], [10.292, 3.476, 10.177], [10.083, 3.88, 6.001], [2.784, 3.968, 12.118], [9.359, 0.531, 8.727], [7.016, 2.098, 5.878], [4.957, 0.007, 5.979], [5.346, 5.989, 5.429], [6.513, 0.741, 8.348], [1.21, 9.049, 8.011], [5.143, 7.518, 6.039], [9.977, 2.309, 6.347], [7.854, 8.834, 12.531], [1.899, 10.248, 14.727], [9.012, 3.025, 14.593], [9.336, 6.486, 6.062], [7.905, 10.429, 8.366], [3.691, 0.551, 10.629], [2.366, 6.455, 7.256], [0.948, 1.643, 6.012], [6.958, 7.571, 10.372], [6.129, 1.122, 9.839], [7.331, 5.355, 7.126], [9.736, 6.992, 12.707], [8.602, 1.874, 5.538], [4.186, 3.533, 9.948], [1.222, 7.476, 7.801], [6.362, 3.542, 5.478], [3.753, 7.246, 6.902], [2.174, 0.802, 6.692], [4.117, 4.444, 11.36], [5.979, 4.816, 6.407], [10.334, 9.829, 8.286], [5.356, 10.391, 7.577], [4.13, 4.898, 9.004], [1.809, 9.721, 6.664], [1.643, 6.504, 13.451], [5.354, 1.487, 13.875], [3.577, 0.885, 5.871], [9.31, 0.994, 10.278], [5.265, 4.569, 12.506], [9.45, 8.476, 12.192], [8.545, 7.534, 8.257], [7.802, 5.838, 20.751], [6.207, 4.502, 18.844], [2.55, 6.958, 21.048], [9.89, 0.36, 15.122], [7.072, 7.668, 16.811], [9.552, 1.706, 21.049], [1.281, 10.632, 17.186], [7.8, 8.365, 20.559], [7.136, 4.241, 16.411], [4.3, 4.374, 22.148], [4.292, 3.117, 20.565], [6.051, 8.33, 22.511], [2.55, 1.709, 21.049], [4.487, 5.233, 16.938], [6.053, 6.956, 21.043], [4.3, 9.623, 22.146], [2.553, 5.524, 22.578], [9.357, 4.576, 18.155], [8.068, 1.948, 16.776], [0.798, 8.364, 20.562], [7.651, 8.654, 18.486], [2.318, 1.486, 15.739], [4.19, 3.668, 18.571], [6.054, 5.522, 22.571], [0.799, 3.115, 20.566], [5.879, 9.709, 18.722], [4.437, 0.566, 18.201], [6.052, 1.706, 21.048], [9.552, 3.079, 22.519], [2.548, 8.331, 22.517], [6.051, 0.27, 22.574], [2.552, 0.272, 22.575], [4.3, 0.592, 20.755], [7.8, 3.114, 20.563], [0.878, 2.499, 16.83], [6.212, 5.936, 17.482], [7.798, 3.155, 18.385], [0.712, 3.689, 18.377], [2.133, 6.189, 15.338], [6.189, 5.622, 14.674], [3.853, 10.654, 16.32], [0.801, 9.62, 22.146], [7.802, 9.619, 22.144], [9.552, 0.269, 22.576], [1.351, 2.713, 14.198], [0.878, 7.682, 16.311], [4.126, 2.673, 16.769], [9.874, 0.876, 17.057], [9.16, 7.2, 18.753], [7.802, 0.59, 20.757], [2.373, 9.09, 16.57], [4.924, 3.941, 15.314], [9.55, 8.328, 22.514], [9.916, 6.386, 17.063], [8.863, 6.043, 15.51], [7.803, 4.372, 22.144], [5.902, 1.944, 18.837], [9.55, 5.522, 22.573], [3.461, 7.59, 15.62], [0.802, 4.371, 22.15], [2.981, 1.794, 18.91], [6.05, 3.082, 22.516], [5.78, 7.213, 18.969], [0.802, 0.588, 20.756], [0.803, 5.836, 20.757], [2.55, 3.081, 22.521], [9.553, 6.955, 21.044], [4.292, 8.366, 20.561], [8.937, 9.905, 17.885], [4.3, 5.84, 20.756], [9.6, 2.089, 18.886], [3.164, 4.558, 14.672], [7.62, 5.292, 15.245], [7.766, 2.86, 15.553], [0.429, 10.146, 14.226], [5.613, 9.578, 11.438], [3.897, 2.175, 14.225], [4.78, 8.547, 19.028], [6.375, 2.583, 14.6], [2.478, 4.512, 18.872], [5.924, 10.576, 14.282], [10.302, 9.621, 12.884], [3.487, 9.056, 18.262], [1.022, 5.185, 16.794], [5.789, 5.823, 13.16], [5.627, 8.398, 14.976], [2.672, 3.48, 13.552], [8.245, 0.69, 13.419]]}, "run_times": ["melt and quench of 2 cells with the learned potential PET-MAD, 64 runs (160 atoms): 2,404 to 5,234 s each on 4 vCPUs (AMD EPYC, Intel Xeon).", "r²SCAN relaxation, 128 runs (160 atoms): 104 to 851 s each on 16 vCPUs (AMD EPYC, Intel Xeon).", "HSE06 single point, 4 runs (160 atoms): 372 to 573 s each on 16 vCPUs (AMD EPYC, Intel Xeon)."]}